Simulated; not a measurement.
{"formula": "InTc3O12", "space_group": "R3c", "property": "relaxed structure and formation energy", "method": {"name": "r²SCAN", "program": "dft", "known_error": "On oxides and halides in our tests, it missed measured formation enthalpies by 0.07 eV per atom and volumes by 1% on average. Its competing phases and elements may have used any of our builds. Put on one zero, their energies agreed within 0.13 meV per atom in nine of ten, but about one magnetic run in fifty ended in another state."}, "notes": ["A learned potential took the relaxation's first steps, and DFT finished it. No distortion of lower symmetry was looked for, except any that an order of spins or orbitals brings, so the crystal may be unstable against one.", "The hull is built from a list of measured and predicted phases of these elements, in the same method. Most of those were relaxed by a learned potential and then loosely by DFT, which in a few left the potential's cell as it was.", "In our tests the cohesive energies of 22 transition metals missed by 0.4 eV per atom on average, and a compound carries its elements' errors in proportion.", "The density takes Tc's mass number as 98.", "A label such as O1 counts that element's sites, in the structure's order.", "The formation energy is relative to tetragonal In, hcp Tc and O₂ molecules.", "Our list of phases has no other structure of this formula, so none was compared.", "Technetium has no stable isotope, so this crystal is radioactive.", "The gap in r²SCAN is typically 20 to 30% too narrow, by our tests."], "structure": {"cell": {"a": 8.722, "c": 28.859}, "sites": [["In", "6a", 0, 0, 0], ["Tc", "18b", -0.0005, 0.3034, 0.4105], ["O", "18b", 0.0535, 0.519, 0.5453], ["O", "18b", 0.0745, 0.2238, 0.0432], ["O", "18b", 0.0942, 0.5122, 0.4297], ["O", "18b", 0.1756, 0.4403, 0.1245]], "relaxed_in": "r²SCAN", "before_relaxation": {"source": "a calculated one from the Alexandria database", "space_group": "R3c", "cell": {"a": 8.982, "c": 28.756}, "sites": [["In", "6a", 0, 0, 0], ["Tc", "18b", 0.0012, 0.313, 0.4116], ["O", "18b", 0.0265, 0.5121, 0.5445], ["O", "18b", 0.0664, 0.2191, 0.0438], ["O", "18b", 0.086, 0.5143, 0.4347], ["O", "18b", 0.1738, 0.4453, 0.124]]}}, "values": {"formation_energy_eV_per_atom": -1.502, "energy_above_hull_meV_per_atom": 0, "cohesive_energy_eV_per_atom": 4.96, "band_gap_eV": 3.92, "gap_is_direct": true, "least_direct_gap_eV": 3.92, "density_g_per_cm3": 3.15, "volume_Å3_per_atom": 19.8, "magnetic_order": "none", "dimensions_of_bonding": 3, "is_polar": true, "nearest_neighbours_Å": {"Tc–O": 1.67, "In–O": 2.12}, "neighbours": {"In": "6 O (3 at 2.12 and 3 at 2.13 Å) [InO₆ octahedron]", "Tc": "4 O at 1.67 to 1.76 Å [TcO₄ tetrahedron]", "O1": "1 Tc at 1.68 Å", "O2": "1 Tc at 1.75 Å and 1 In at 2.12 Å (Tc–O–In 153°)", "O3": "1 Tc at 1.67 Å", "O4": "1 Tc at 1.76 Å and 1 In at 2.13 Å (Tc–O–In 144°)"}, "shortest_distances_of_other_pairs_Å": {"In–Tc": 3.7}, "lowest_mixture_of_other_formulas": [{"formula": "Tc2O7", "space_group": "Pbca", "share_of_atoms": 0.844, "formation_energy_eV_per_atom": -1.381, "structure_is_from": "the Materials Project"}, {"formula": "In2O3", "space_group": "Ia-3", "share_of_atoms": 0.156, "formation_energy_eV_per_atom": -1.851, "structure_is_from": "the Materials Project"}], "energy_above_that_mixture_meV_per_atom": -48}, "notes_on_the_results": {"notes": ["Through its 6 O, In shares corners with 6 Tc. Through its 4 O, Tc shares corners with 2 In.", "The relaxed crystal is itself among the listed phases, one from Alexandria.", "No moments survive from a start with parallel spins.", "The band gap is direct, at Γ."]}, "run_times": {"relaxation_and_ground_state": ["The learned potential PET-MAD, first guess at the structure, which DFT may not use (32 atoms): 36 s on 4 vCPUs (Intel Xeon).", "r²SCAN single point (32 atoms, 16 k-points, spin-polarised): 43 s on 4 vCPUs (Intel Xeon).", "r²SCAN single point (32 atoms, 108 k-points): 28 s on 16 vCPUs (Intel Xeon).", "r²SCAN relaxation (32 atoms, 16 k-points, 8 steps): 21 s on 16 vCPUs (Intel Xeon).", "r²SCAN single point with band energies, 2 runs (32 atoms, 16 k-points): 5 s (bands at 8 k-points) and 21 s (bands at 26 k-points) on 16 vCPUs.", "Together these used 25 vCPU-minutes."]}}